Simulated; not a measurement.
{"formula": "Y6C2O", "space_group": "C2/m", "property": "Bader charges", "method": {"name": "r²SCAN+rVV10, with Bader's analysis of the density", "program": "our DFT code", "known_error": "In our tests on over 100 crystals, our DFT code's and VASP's mean charges of an element differed by 0.01 e in the median, and by about 0.3 e at most, in perchlorates, where our DFT code's match a calculation with all the electrons."}, "notes": ["Sites are numbered by element in the order of the structure's list, and are given only where an element's atoms differ by 0.05 e or more.", "A Bader charge is not an oxidation state: in a salt it's usually smaller, and in an alloy it also counts how the atoms share the space.", "Our own script averages the atoms' charges, and gives any maximum of the density on a bond between two like atoms of a non-metal or metalloid to those atoms.", "Electrons between the atoms, as in an electride, count as an atom's unless the density has a maximum there."], "values": {"mean_charges_e": {"Y": 1.17, "C": -2.43, "O": -1.58}, "charges_of_unlike_sites_e": {"Y1": 1.34, "Y2": 1.47, "Y3": 0.69}, "mean_basin_volumes_Å3": {"Y": 22.3, "C": 20.8, "O": 14.4}, "electrons_outside_the_atoms_per_formula_unit": 0.58}, "structure": {"cell": {"a": 15.654, "b": 3.576, "c": 7.243, "beta": 104.73}, "sites": [["Y", "4i", 0.1617, 0, 0.0953], ["Y", "4i", 0.17, 0, 0.5692], ["Y", "4i", 0.4954, 0, 0.7616], ["C", "4i", 0.3372, 0, 0.6737], ["O", "2a", 0, 0, 0]], "relaxed_in": "r²SCAN+rVV10", "starting_structure": "a calculated one from the Alexandria database"}, "ground_state": {"method": "r²SCAN+rVV10", "program": "our DFT code", "energy_above_hull_meV_per_atom": 54, "magnetic_order": "none"}, "notes_on_the_results": {"notes": ["The density has maxima away from the nuclei, whose 0.58 electrons per formula unit belong to no atom.", "The basins leave out 3% of the cell, where the density is under 0.001 electrons per bohr³ or belongs to no atom."]}, "run_times": {"this_property": ["Our DFT code, r²SCAN+rVV10 single point with Bader charges (9 atoms, 525 k-points): 18 s on 16 vCPUs (AMD EPYC)."]}}